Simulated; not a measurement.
{"formula": "ZrZn2Si", "space_group": "P4/mmm", "property": "Bader charges", "method": {"name": "r²SCAN, with Bader's analysis of the density", "program": "our DFT code", "known_error": "In our tests on over 100 crystals, our DFT code's and VASP's mean charges of an element differed by 0.01 e in the median, and by about 0.3 e at most, in perchlorates, where our DFT code's match a calculation with all the electrons."}, "notes": ["A Bader charge is not an oxidation state: in a salt it's usually smaller, and in an alloy it also counts how the atoms share the space.", "Our own script averages the atoms' charges, and gives any maximum of the density on a bond between two like atoms of a non-metal or metalloid to those atoms.", "Electrons between the atoms, as in an electride, count as an atom's unless the density has a maximum there."], "values": {"mean_charges_e": {"Zr": 1.32, "Zn": -0.21, "Si": -0.89}, "mean_basin_volumes_Å3": {"Zr": 14.1, "Zn": 14.8, "Si": 19.3}}, "structure": {"cell": {"a": 3.906, "c": 4.133}, "sites": [["Zr", "1a", 0, 0, 0], ["Zn", "2e", 0, 0.5, 0.5], ["Si", "1c", 0.5, 0.5, 0]], "relaxed_in": "r²SCAN", "starting_structure": "a calculated one from the Alexandria database"}, "ground_state": {"method": "r²SCAN", "program": "our DFT code", "energy_above_hull_meV_per_atom": 81, "magnetic_order": "none"}, "run_times": {"this_property": ["Our DFT code, r²SCAN single point with Bader charges (4 atoms, 3,168 k-points): 16 s on 4 vCPUs (AMD EPYC)."]}}